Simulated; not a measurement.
{"formula": "Ba2Pd4CuSn3", "space_group": "P-4m2", "property": "orbital make-up of the electronic states", "method": {"name": "r²SCAN, with Löwdin's projections of the states", "program": "our DFT code", "known_error": "In our tests on 61 crystals, our DFT code and VASP agreed within 0.05 eV on a centre and 1 point on a share nine times in ten, but another choice of orbitals often changes a share by 10 to 60% of itself, and typically moves a centre by 0.1 eV, or by 0.3 for an early metal's d and 0.7 for a metal's p."}, "notes": ["Our DFT code projects the states on free atoms' orbitals, made orthogonal by Löwdin's method, and our own script averages over energy, so counts and shares are approximate.", "A shell's centre is the mean energy of the middle 80% of its filled states, over all its element's atoms, and its marks are the means around their 10% and 90% points. Its count includes its share of the bonds, so a formally empty shell has one too.", "Energies are from the Fermi level, and states are counted down to −12 eV, or −17 for Ba 5p, Sn 5s and Sn 5p. A shell may have gaps between its marks, so its centre is a mean and needn't be a level. Weight in a distant band can pull a mark far out, and the centre too.", "Densities of states are of both spins, and are converged to about 5%, except beside narrow peaks and in dips. Those at the Fermi level are averaged over about 0.1 eV, so beside a steep edge they take in its tail.", "The rest of the states lies in shells that aren't named, such as most elements' outer s, or in no orbital, as between the atoms. Most metals' empty p shells aren't projected on, so their neighbours' counts and shares take in part of that weight.", "The empty d shell of Ba is projected on for the shares, and not for the counts.", "The d shell of Ba is wide enough to take in part of the neighbours' states, so its weight at the Fermi level can be too high.", "These states are calculated without spin–orbit coupling, which would split Ba 5p and Sn 5p."], "values": {"filled_shells": {"Ba 5p": {"electrons_per_atom": 6.0, "centre_eV": -13.41, "lower_mark_eV": -13.5, "upper_mark_eV": -12.7}, "Pd 4d": {"electrons_per_atom": 9.4, "centre_eV": -3.04, "lower_mark_eV": -4.1, "upper_mark_eV": -1.7}, "Cu 3d": {"electrons_per_atom": 9.8, "centre_eV": -2.17, "lower_mark_eV": -3.2, "upper_mark_eV": -1.4}, "Sn 5s": {"electrons_per_atom": 1.6, "centre_eV": -7.4, "lower_mark_eV": -8.4, "upper_mark_eV": -2.1}, "Sn 5p": {"electrons_per_atom": 3.0, "centre_eV": -2.55, "lower_mark_eV": -4.8, "upper_mark_eV": -0.3}}, "states_at_the_fermi_level_per_eV_per_atom": 0.51, "mean_states_per_eV_per_atom_in_ranges_from_the_fermi_level": {"−1.5 to 0 eV": 0.62, "−0.3 to 0 eV": 0.56, "0 to 0.3 eV": 0.54, "0 to 1.5 eV": 0.45}, "shares_at_the_fermi_level_percent": {"Sn 5p": 44, "Ba 5d": 20, "Pd 4d": 20, "Sn 5s": 3, "Cu 3d": 2, "the rest": 11}, "states_at_the_fermi_level_per_eV_per_atom_of_its_element": {"Ba 5d": 0.51, "Pd 4d": 0.26, "Cu 3d": 0.12, "Sn 5s": 0.043, "Sn 5p": 0.75}}, "structure": {"cell": {"a": 4.659, "c": 10.83}, "sites": [["Ba", "2g", 0, 0.5, 0.2567], ["Pd", "1a", 0, 0, 0], ["Pd", "1b", 0.5, 0.5, 0], ["Pd", "2g", 0, 0.5, 0.6229], ["Cu", "1c", 0.5, 0.5, 0.5], ["Sn", "1d", 0, 0, 0.5], ["Sn", "2g", 0, 0.5, 0.8775]], "relaxed_in": "r²SCAN", "starting_structure": "a calculated one from the Alexandria database"}, "ground_state": {"method": "r²SCAN", "program": "our DFT code", "energy_above_hull_meV_per_atom": 59, "magnetic_order": "none"}, "notes_on_the_results": {"notes": ["Within 1.5 eV of the Fermi level the density of states, per eV and atom and averaged over about 0.1 eV, is highest (0.96) at −1.40 eV. Within 1.5 eV of the Fermi level it is lowest (0.32) at +1.15 eV."]}, "run_times": {"this_property": ["Our DFT code, r²SCAN single point with density of states, 2 runs (10 atoms, 256 k-points, 1,176-point k-mesh for the density of states): 47 to 96 s each on 16 vCPUs (AMD EPYC).", "Of these, the runs added for the analysis of the shells (methods run: r²SCAN) used 13 vCPU-minutes.", "Of these, the runs added for the analysis of the Fermi level (methods run: r²SCAN) used 26 vCPU-minutes.", "A calculation may also rest on runs that weren't added for it."]}}